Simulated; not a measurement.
{"title": "HCl breaking the Si–N back bond (to *N) of (*N)₂(*NH)Si(NH₂), on amorphous Si₃N₄ with 4.3 NH₂ and 4.3 NH per nm², at site 2", "sort": "cleavage of a back bond", "process": "chemical etching, by neutral molecules or atoms in a vacuum, with no ions, light or solvent", "equation": "(*N)₂(*NH)Si(NH₂) + HCl(g) → (*N)(*NH)SiCl(NH₂) + *NH", "notation": "A star marks an atom that is bound to the rest of the solid, a dot a dangling bond, and (g) one molecule or atom in the gas.", "surface": "amorphous Si₃N₄ with 4.3 NH₂ and 4.3 NH per nm². The values are those of this slab's site 2 alone, and a glass's other sites can differ widely, even with the same formula.", "molecules": ["HCl, hydrogen chloride"], "series": [{"series": "A molecule breaks one of a surface atom's bonds (the proton's relay: none; the surface: amorphous Si₃N₄ with 4.3 NH₂ and 4.3 NH per nm²; the site: 2; the bond: to *N (a back bond); the atom's end groups: (NH₂); the atom's bonds to the solid: 3)", "what_changes": "the etchant", "here": "HCl"}, {"series": "A molecule breaks one of a surface atom's bonds (the etchant: HCl; the proton's relay: none; the surface: amorphous Si₃N₄ with 4.3 NH₂ and 4.3 NH per nm²; the site: 2; the atom's end groups: (NH₂); the atom's bonds to the solid: 3; the kind of bond: one to the solid)", "what_changes": "the bond", "here": "to *N (a back bond)"}, {"series": "A molecule breaks one of a surface atom's bonds (the etchant: HCl; the proton's relay: none; the surface: amorphous Si₃N₄ with 4.3 NH₂ and 4.3 NH per nm²; the site: 2; the bond: to *N (a back bond); the atom's bonds to the solid: 3)", "what_changes": "the atom's end groups", "here": "(NH₂)"}, {"series": "A molecule breaks one of a surface atom's bonds (the etchant: HCl; the proton's relay: none; the atom's end groups: (NH₂); the atom's bonds to the solid: 3; the kind of bond: one to the solid)", "what_changes": "the surface and its site, and where an atom has unlike bonds the one that breaks", "here": "amorphous Si₃N₄ with 4.3 NH₂ and 4.3 NH per nm²; site 2; (*N)₂(*NH)Si(NH₂); bond to *N (a back bond)"}], "method": {"slab": "The slab was cut from a glass that learned NEP potentials quenched from the melt, and that r²SCAN+rVV10 relaxed to zero stress. Its lower part is held, and the cut bonds there are capped with H. The learned PET-MAD-S 1.6 annealed both the glass and the slab's top, and r²SCAN+rVV10 then chose among several forms. For this record DFT relaxed all but the 39 held atoms of the slab's 105 (Si₃₁N₄₆H₂₈), in a periodic cell of 10.73 by 10.87 Å at 87° (1.16 nm²) that is 22.5 Å high. The cell's sides and the held atoms' places were set beforehand, with our DFT code, another plane-wave PAW code.", "dft": "Plane-wave PAW DFT in VASP 6.6.1, with a cutoff of 500 eV, the Γ point alone, Gaussian smearing of 0.01 eV and a dipole correction. Each gas is one molecule in a box, at the same cutoff. The PAW datasets are VASP's Cl_h, H_GW, N_GW_new and Si, whose projectors are applied in real space on slabs. Structures were converged on r²SCAN+rVV10's own forces, to 0.03 eV/Å unless a doubt says otherwise, by our optimiser, in which a learned potential only chooses the next point. Each energy is then a single point from a fresh start, with its total moment held at a whole number. Where a closed shell on a slab had orbitals that polarise easily, or a narrow gap, a start with opposed moments was tried too, and a triplet if that won, if the gap was narrow or, in r²SCAN+rVV10, if one atom had filled and empty levels close together. A molecule with a small gap was tried at other total moments. Other methods began from r²SCAN+rVV10's moments, and on a slab kept an open shell's total. The lowest state is given, and that search can miss a lower one. The values in HSE06-D3(BJ), rev-vdW-DF2 and RPBE are such single points on r²SCAN+rVV10's structures, and not those methods' own minima or saddles. RPBE has no dispersion term, so can put a state that dispersion binds, as it does a large adsorbed molecule, far too high. Short launches in RPBE start each run, seed its spins, and print the charges of r²SCAN+rVV10's orbitals, which they then hold still. Their energies and forces, of which VASP can warn, aren't used. HSE06's exact exchange is on VASP's coarser grid (PRECFOCK = Fast), which by an estimate puts about 1% of such cases off by 0.02 to 0.05 eV, or over 10% of a small value.", "search": "Paths were searched with the potential PET-MAD (PET-MAD-S 1.6, learned from r²SCAN without spin), with D3(BJ) added. From 2 choices of reacting atoms it relaxed 240 poses with the bonds half made, tried to climb from 14 of them to saddles, and drove the bonds from 78 other starts, and found 0 paths. A path, or another reaction altogether, may exist. Beside those counts, a second search from 25 new starts, with another learned potential, offered DFT no further path.", "zero_point_terms": "They are harmonic, from the vibrations of 12 atoms at and around the reacting bonds, with all the others held. DFT's are from central differences of 0.03 Å, which soften the turning of an X–H, so that a free H₂'s or HF's reads up to about 200i cm⁻¹. "}, "known_errors": ["Where 17 saddles from the same search were set against experiments, mostly for small molecules on silicon and metals, r²SCAN+rVV10's energy from the gas was off by 0.38 eV on average (70% of their mean size), and too low in 16. Against seven measured activation energies of eliminations from silanes, halodisilanes and germanes in the gas, r²SCAN+rVV10 with zero-point terms was off by 0.18 eV on average (8%), and missed our mark on the changes between like reactions (0.28 eV off, or about 100% of their mean size). On those molecules ωB97M-V (7%) and CCSD(T) (5%) met our marks. The highest step of one atom's removal didn't predict the measured activation energies of eight whole etches of Si and SiO₂, and missed our mark. Three of those, all by halogens or their atoms, had a stage for which no path to a stable product was found, and the other five were off by 0.8 eV on average (about 80%). These checks, and any counts of repeated searches, are from calculations in our DFT code, another code. The quickest 26 of 28 steps that were searched afresh in both codes had the same sort of outcome, though in one a search found only a part of the path. Their r²SCAN+rVV10 barriers and other energies differed by a mean 0.018 eV (under 2%), and by at most 0.05 eV but for two reaction energies (0.13 and 0.28 eV), whose searches probably found different products. The other 2 weren't compared.", "In a random 44 steps with a whole barrier, a harder search from another seed moved that by a mean 0.04 eV (3%), and lowered no highest saddle by over 0.05 eV, but in two it found only a barrier 0.3 or 0.5 eV (5 or 48%) higher. Of eight with a partial or stray path, it lowered one by 1.05 eV (75% of those barriers' mean). Of 11 with no barrier, it gave a saddle in one. ", "Energies are electronic ones, extrapolated to no smearing, with no zero-point, thermal or entropy terms and no spin–orbit coupling. They hold for this slab and coverage, and the slab's size wasn't varied for this case."], "doubts": ["This is one patch of 1.2 nm² of one glass, whose sites differ from each other and from other patches'. Its top has tetrahedra that share an edge, which may be unusually reactive."], "reacting_bonds": {"mechanism_searched": "The reacting Si atom gains Cl, and the N atom from which it parts gains H.", "where_the_product's_search_began": "directly", "bonds_to_form": ["Si62–Cl106", "N48–H107"], "bonds_to_break": ["Cl106–H107", "Si62–N48"]}, "outcome": "No path for this step was found, so the barrier is unknown. The search ended thus: “The search with the potential found no path.” The product is the lowest that a separate search with the potential found, relaxed by DFT.", "values": [{"quantity": "barrier", "definition": "No path was found.", "eV": null}, {"quantity": "reaction energy", "definition": "The energy of the surface after the step less that of the reactants apart. It's negative where the step releases energy.", "eV": {"r²SCAN+rVV10": -1.81, "HSE06-D3(BJ)": -1.81, "rev-vdW-DF2": -1.54, "RPBE": -1.2}, "agreement": "The slab's 3 methods with dispersion agree on the sign, and span 0.27 eV, or 15% of r²SCAN+rVV10's value. RPBE, without dispersion, has the same sign as r²SCAN+rVV10.", "zero_point_term_to_add_eV": {"r²SCAN+rVV10": 0.19}}], "states": {"about": "All of these are r²SCAN+rVV10's, unless a key names another method. An atom's number is its place in the cell, and a bonded neighbour is any atom within about 1.3 times the sum of the covalent radii, which at a saddle can be a mere contact. Energies count from the surface before the step, with any arriving gas far away. Stiff vibrations are the harmonic ones above 1300 cm⁻¹, of the atoms around the reacting bonds alone. A slab's gap and edges are those of the whole thin slab at its k-points, surface states and underside included, so they aren't the material's own. Where a molecule has no bound empty level, its LUMO is a state of its box. The dipole is the whole cell's, and is positive where its positive end is on top. Bader's charges are from VASP's smooth valence density, in basins that critic2 found, and in tests lay up to 0.23 e from those of our DFT code (about 6% of Si's, and 10% of H's). ", "in_order": [{"state": "the surface before the step", "is": "a minimum", "lengths_Å": {"Si62–N48": 1.85}, "stiff_vibrations_per_cm": [1531, 3521, 3556, 3645], "bonded_neighbours_Å": {"N48": "Si31 1.74, Si62 1.85, Si61 1.86", "Si62": "N68 1.71, N94 1.71, N56 1.81, N48 1.85"}, "bader_charges_e": {"N48": -2.25, "Si62": 3.07}, "gap_eV": {"r²SCAN+rVV10": 3.74, "HSE06-D3(BJ)": 4.34}, "band_edges_from_the_vacuum_eV": {"r²SCAN+rVV10": {"highest_filled": -4.52, "lowest_empty": -0.78}, "HSE06-D3(BJ)": {"highest_filled": -5.17, "lowest_empty": -0.83}}, "dipole_e_Å": 0.48}, {"state": "the arriving gas", "is": "a molecule of HCl", "lengths_Å": {"Cl106–H107": 1.28}, "stiff_vibrations_per_cm": [2979], "bonded_neighbours_Å": {"Cl106": "H107 1.28", "H107": "Cl106 1.28"}, "bader_charges_e": {"Cl106": -0.3, "H107": 0.3}, "homo_lumo_gap_eV": {"r²SCAN+rVV10": 7.79, "HSE06-D3(BJ)": 8.3}}, {"state": "the surface after the step", "is": "a minimum", "energy_eV": -1.81, "lengths_Å": {"Si62–Cl106": 2.11, "N48–H107": 1.02, "Cl106–H107": 4.54, "Si62–N48": 3.37}, "stiff_vibrations_per_cm": [1582, 3273, 3466, 3487, 3556], "bonded_neighbours_Å": {"N48": "H107 1.02, Si31 1.73, Si61 1.75", "Si62": "N56 1.71, N94 1.71, N68 1.71, Cl106 2.11", "Cl106": "Si62 2.11", "H107": "N48 1.02"}, "bader_charges_e": {"N48": -1.97, "Si62": 3.06, "Cl106": -0.79, "H107": 0.43, "sum over the atoms from the gas": -0.36}, "gap_eV": {"r²SCAN+rVV10": 4.0, "HSE06-D3(BJ)": 4.64}, "band_edges_from_the_vacuum_eV": {"r²SCAN+rVV10": {"highest_filled": -4.97, "lowest_empty": -0.98}, "HSE06-D3(BJ)": {"highest_filled": -5.63, "lowest_empty": -0.99}}, "dipole_e_Å": 0.22}]}, "structures": {"about": "Positions in Å of the reacting groups and the atoms that hold them, with the vacuum along +z. The minima and saddles are r²SCAN+rVV10's. The slab is periodic in its plane, so two bonded atoms may be printed a cell apart.", "the surface before the step": "Si31 7.50 3.03 9.84; N48 7.79 2.46 11.46; N56 4.74 1.27 12.24; Si61 9.43 2.77 12.27; Si62 6.45 1.77 12.54; N68 7.38 0.39 12.90; N94 6.19 2.86 13.84", "the surface after the step": "Si31 7.53 3.03 9.79; N48 8.09 2.56 11.36; N56 4.53 1.14 12.41; Si61 9.58 2.79 12.26; Si62 5.86 1.19 13.48; N68 7.27 0.39 12.95; N94 6.17 2.80 13.94; Cl106 5.31 0.17 15.25; H107 7.34 2.65 12.04"}, "run_times": ["search for the lowest product with the learned potential PET-MAD and D3(BJ) (107 atoms): 640 s on 16 vCPUs (AMD EPYC).", "search for the step's paths with the learned potential PET-MAD and D3(BJ), 2 runs (107 atoms): 8,401 to 15,976 s each on 16 vCPUs (AMD EPYC).", "starts for a second search with the learned potential PET-MAD and D3(BJ), 2 runs (107 atoms): 230 to 495 s each on 8 vCPUs (AMD EPYC).", "searches for saddles and their ends with a learned potential, and not DFT, 2 runs (107 atoms): 143 to 147 s each on one shared H100.", "r²SCAN+rVV10 relaxation in VASP, with the learned potential PET-MAD choosing the steps, 2 runs (105 to 107 atoms): 184 to 332 s each on 32 vCPUs (AMD EPYC).", "r²SCAN+rVV10 single point in VASP, after a rough start in RPBE, 2 runs (105 to 107 atoms): 204 to 205 s each on 32 vCPUs (AMD EPYC).", "r²SCAN+rVV10 relaxation of a molecule in VASP, with the learned potential PET-MAD choosing the steps (2 atoms): 57 s on 8 vCPUs (AMD EPYC).", "r²SCAN+rVV10 single point of a molecule in VASP, after a rough start in RPBE (2 atoms): 91 s on 8 vCPUs (AMD EPYC).", "rev-vdW-DF2 single point of a molecule in VASP, after a rough start in RPBE (2 atoms): 48 s on 8 vCPUs (AMD EPYC).", "RPBE single point of a molecule in VASP, after a rough start in RPBE (2 atoms): 26 s on 8 vCPUs (AMD EPYC).", "HSE06-D3(BJ) single point of a molecule in VASP, after a rough start in RPBE (2 atoms): 37 s on 8 vCPUs (AMD EPYC).", "rev-vdW-DF2 single point in VASP, after a rough start in RPBE, 2 runs (105 to 107 atoms): 106 to 176 s each on 16 vCPUs (AMD EPYC).", "RPBE single point in VASP, after a rough start in RPBE, 2 runs (105 to 107 atoms): 96 to 104 s each on 16 vCPUs (AMD EPYC).", "HSE06-D3(BJ) single point in VASP, after a rough start in RPBE, 2 runs (105 to 107 atoms): 155 to 170 s each on 32 vCPUs (AMD EPYC, Intel Xeon).", "r²SCAN+rVV10 force constants by finite differences in VASP, 2 runs (105 to 107 atoms): 2,285 to 3,457 s each on 32 vCPUs (AMD EPYC, Intel Xeon).", "r²SCAN+rVV10 force constants by finite differences in VASP (2 atoms): 359 s on 8 vCPUs (AMD EPYC)."]}